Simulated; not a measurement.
{"formula": "LiBaGaSb2", "space_group": "I-4m2", "property": "spin–orbit splittings at the band edges", "method": {"name": "r²SCAN with spin–orbit coupling", "program": "dft", "known_error": "In our tests on 11 semiconductors with no atom heavier than tellurium, r²SCAN's split-off energies were typically 5% under the measured ones (in Carrier and Wei, arXiv:cond-mat/0403409), while its gaps are usually too narrow, and its spin splittings have had only one test against measurement (Sakano et al., arXiv:1205.3005)."}, "notes": ["The bands, and so the gap, were made self-consistent with spin–orbit coupling, with no atom moved.", "The remaining notes are on the crystal's structure and ground state.", "With spin–orbit coupling a gap in r²SCAN+rVV10 is usually too narrow, so it needn't be nearer the real one than the gap without."], "caution": "The crystal's structure or ground state is in some doubt; see the notes after the results.", "values": {"r²SCAN_gap_without_the_coupling_eV": 0.17, "r²SCAN_gap_with_the_coupling_eV": 0.0}, "structure": {"cell": {"a": 4.376, "c": 14.396}, "sites": [["Li", "2a", 0, 0, 0], ["Ba", "2c", 0, 0.5, 0.25], ["Ga", "2b", 0, 0, 0.5], ["Sb", "4f", 0, 0.5, 0.6163]], "relaxed_in": "r²SCAN+rVV10", "starting_structure": "a calculated one from the Alexandria database"}, "ground_state": {"method": "r²SCAN+rVV10", "program": "dft", "energy_above_hull_meV_per_atom": 13, "magnetic_order": "none"}, "notes_on_the_results": {"notes": ["With the coupling any gap is under 0.05 eV in this functional, so there are no band edges to tell of.", "HSE06 with the coupling keeps a gap, of 0.17 eV.", "The remaining notes are on the crystal's structure and ground state.", "In r²SCAN+rVV10, a gap as narrow as this crystal's is often half the real one, or less."]}, "run_times": {"this_property": ["r²SCAN single point, 2 runs (5 atoms): 12 s (288 k-points) and 13 s (64 k-points) on 4 vCPUs (Intel Xeon).", "r²SCAN single point with band energies, 3 runs (5 atoms, 147 k-points): from 5 s (bands at 3 k-points) to 36 s (bands at 87 k-points) on 4 vCPUs (Intel Xeon), summing to 48 s.", "r²SCAN+SOC single point with band energies (5 atoms, 100 k-points, with a search for the band edges over many further k-points): 34 s on 16 vCPUs (Intel Xeon).", "Together these used 14 vCPU-minutes."]}}